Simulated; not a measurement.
{"formula": "Ti4Ga2AlGe5", "space_group": "I-4m2", "property": "orbital make-up of the electronic states", "method": {"name": "r²SCAN, with Löwdin's projections of the states", "program": "our DFT code", "known_error": "In our tests on 61 crystals, our DFT code and VASP agreed within 0.05 eV on a centre and 1 point on a share nine times in ten, but another choice of orbitals often changes a share by 10 to 60% of itself, and typically moves a centre by 0.1 eV, or by 0.3 for an early metal's d and 0.7 for a metal's p."}, "notes": ["Our DFT code projects the states on free atoms' orbitals, made orthogonal by Löwdin's method, and our own script averages over energy, so counts and shares are approximate.", "A shell's centre is the mean energy of the middle 80% of its filled states, over all its element's atoms, and its marks are the means around their 10% and 90% points. Its count includes its share of the bonds, so a formally empty shell has one too.", "Energies are from the Fermi level, and states are counted down to −17 eV. A shell may have gaps between its marks, so its centre is a mean and needn't be a level. Weight in a distant band can pull a mark far out, and the centre too.", "Densities of states are of both spins, and are converged to about 5%, except beside narrow peaks and in dips. Those at the Fermi level are averaged over about 0.1 eV, so beside a steep edge they take in its tail.", "The rest of the states lies in shells that aren't named, such as most elements' outer s, or in no orbital, as between the atoms. Most metals' empty p shells aren't projected on, so their neighbours' counts and shares take in part of that weight."], "values": {"filled_shells": {"Ti 3d": {"electrons_per_atom": 3.0, "centre_eV": -1.68, "lower_mark_eV": -5.3, "upper_mark_eV": -0.3}, "Ga 4s": {"electrons_per_atom": 1.1, "centre_eV": -6.5, "lower_mark_eV": -10.5, "upper_mark_eV": -2.0}, "Ga 4p": {"electrons_per_atom": 2.2, "centre_eV": -3.72, "lower_mark_eV": -9.6, "upper_mark_eV": -1.1}, "Al 3p": {"electrons_per_atom": 2.1, "centre_eV": -4.31, "lower_mark_eV": -10.3, "upper_mark_eV": -0.8}, "Ge 4s": {"electrons_per_atom": 1.4, "centre_eV": -8.66, "lower_mark_eV": -11.6, "upper_mark_eV": -3.6}, "Ge 4p": {"electrons_per_atom": 2.9, "centre_eV": -3.48, "lower_mark_eV": -8.2, "upper_mark_eV": -1.0}}, "states_at_the_fermi_level_per_eV_per_atom": 0.46, "mean_states_per_eV_per_atom_in_ranges_from_the_fermi_level": {"−1.5 to 0 eV": 0.59, "−0.3 to 0 eV": 0.45, "0 to 0.3 eV": 0.44, "0 to 1.5 eV": 0.42}, "shares_at_the_fermi_level_percent": {"Ti 3d": 73, "Ge 4p": 14, "Ga 4p": 3, "Al 3p": 3, "Ge 4s": 2, "Ga 4s": 1, "the rest": 4}, "states_at_the_fermi_level_per_eV_per_atom_of_its_element": {"Ti 3d": 1.0, "Ga 4s": 0.038, "Ga 4p": 0.084, "Al 3p": 0.15, "Ge 4s": 0.019, "Ge 4p": 0.16}}, "structure": {"cell": {"a": 3.702, "c": 27.854}, "sites": [["Ti", "4e", 0, 0, 0.1741], ["Ti", "4f", 0, 0.5, 0.0737], ["Ga", "4e", 0, 0, 0.3374], ["Al", "2c", 0, 0.5, 0.25], ["Ge", "2a", 0, 0, 0], ["Ge", "2b", 0, 0, 0.5], ["Ge", "2d", 0, 0.5, 0.75], ["Ge", "4f", 0, 0.5, 0.6]], "relaxed_in": "r²SCAN", "starting_structure": "a calculated one, made by putting other elements into a structure from the Materials Project or the Crystallography Open Database and relaxing it with the learned potential PET-OMat"}, "ground_state": {"method": "r²SCAN", "program": "our DFT code", "energy_above_hull_meV_per_atom": 26, "magnetic_order": "none"}, "notes_on_the_results": {"notes": ["Within 1.5 eV of the Fermi level the density of states, per eV and atom and averaged over about 0.1 eV, is highest (0.81) at −1.10 eV. Within 1.5 eV of the Fermi level it is lowest (0.15) at +0.70 eV."]}, "run_times": {"this_property": ["Our DFT code, r²SCAN single point with density of states (12 atoms, 10×10×10 k-mesh, 18×18×18 k-mesh for the density of states): 86 s on 16 vCPUs (AMD EPYC)."]}}